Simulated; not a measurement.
{"formula": "Al2SeO6", "space_group": "Pnnm", "property": "surface energy and band edges", "of": {"face": "(1 0 0)", "termination": "2 O, with O at 0.12 Å beneath it as cut"}, "method": {"name": "r²SCAN on a slab, with HSE06 for the band edges that are marked so", "program": "dft", "known_error": "In our tests on ten faces, ionisation energies were on average 0.4 eV off in HSE06 and 0.8 in r²SCAN, and up to 1.1 and 1.7 too low (MgO), and seven faces' affinities 0.3 and 0.4 eV off on average, and up to 0.9 and 1.2; the surface energy is untested."}, "notes": ["The band edges are the crystal's own, and leave out the face's states in the gap.", "The cut breaks 10.6 Al–O (1.86 Å) bonds per nm², for the two new faces together.", "The slab is bare and stoichiometric. A learned potential (PET-OMat) chose its cut and starting positions, from which r²SCAN relaxed it, with its middle held. A reconstruction may have been missed.", "The remaining notes are on the crystal's structure and ground state.", "The gap in r²SCAN is typically 20 to 30% too narrow, by our tests."], "values": {"surface_energy_J_per_m2": 1.24, "ionisation_energy_eV": 8.47, "electron_affinity_eV": 5.0, "ionisation_energy_hse06_eV": 9.38, "electron_affinity_hse06_eV": 4.56, "gap_at_face_eV": 3.0, "filled_surface_states_above_valence_top_eV": 0.47, "tensile_surface_stress_averaged_over_directions_N_per_m": -0.6, "outer_atoms_move_out_from_slab_middle_A": {"O": -0.09}}, "structure": {"cell": {"a": 4.474, "b": 4.775, "c": 7.928}, "sites": [["Al", "4e", 0, 0, 0.1912], ["Se", "2c", 0, 0.5, 0], ["O", "4g", 0.1995, 0.1852, 0], ["O", "8h", 0.2257, 0.6632, 0.163]], "relaxed_in": "r²SCAN", "starting_structure": "a calculated one from the Alexandria database", "slab": {"atoms": 90, "thickness_A": 22.4, "surface_cell": {"a": 4.77, "b": 7.93, "gamma": 90.0}}}, "ground_state": {"method": "r²SCAN", "program": "dft", "energy_above_hull_meV_per_atom": 38, "magnetic_order": "none"}, "run_times": {"this_property": ["The learned potential PET-OMat, first guess at the structure, which DFT may not use (18 atoms): 9 s on 4 vCPUs (Intel Xeon).", "The learned potential PET-OMat, screening and relaxations of candidate slabs, 3 runs (at most 128 atoms): from 78 s (1 face) to 7.4 min (12 faces) on 16 vCPUs, summing to 10 min.", "r²SCAN relaxation in a fixed cell, 6 runs (cell with vacuum): from 21 s (90 atoms, 8 k-points, 4 steps) to 43 s (72 atoms, 9 k-points, 13 steps) on 16 vCPUs (AMD EPYC), summing to 2.9 min.", "r²SCAN single point, 6 runs (cell with vacuum): from 11 s (54 atoms, 15 k-points) to 39 s (108 atoms, 16 k-points) on 16 vCPUs (AMD EPYC), summing to 2.2 min.", "r²SCAN single point, 6 runs: from 10 s (18 atoms, 90 k-points) to 32 s (54 atoms, 6 k-points, cell with vacuum) on 4 vCPUs (AMD EPYC), summing to 2.3 min.", "r²SCAN single point with band energies, 3 runs (cell with vacuum): from 42 s (90 atoms, 15 k-points, bands at 18 k-points) to 69 s (108 atoms, 16 k-points, bands at 20 k-points) on 16 vCPUs (AMD EPYC), summing to 3.0 min.", "r²SCAN single point with band energies, 2 runs (18 atoms, bands at 1 k-point): 9 s (32 k-points) and 9 s (75 k-points) on 4 vCPUs (AMD EPYC).", "HSE06 single point (18 atoms, 32 k-points): 15 s on 16 vCPUs (AMD EPYC).", "HSE06 single point, 3 runs (cell with vacuum): from 46 s to 59 s (both of those: 54 atoms, 6 k-points) on 16 vCPUs (AMD EPYC), summing to 2.6 min.", "Together these used 5.8 vCPU-hours.", "These runs were for 3 cuts of its faces together."]}}